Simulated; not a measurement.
{"formula": "Sr2YCu2MnO7", "space_group": "Ima2", "property": "magnetic ground state among collinear orders", "method": {"name": "r²SCAN+U (U = 1.7 eV on Mn)", "program": "dft", "known_error": "On oxides and halides with a U in our tests, it told rightly whether a magnet has a net moment or is an antiferromagnet in 158 of 184, missed measured ordered moments by 0.3 μB on average, and gave an order to 10 of 11 that really have none. Its competing phases and elements may have used any of our builds. Put on one zero, their energies agreed within 0.13 meV per atom in nine of ten, but about one magnetic run in fifty ended in another state."}, "notes": ["The moments are spins alone, and a site's is that within a sphere whose radius is about 0.4 of its atom's shortest bond.", "r²SCAN binds monovalent Cu in oxides too weakly against divalent Cu and the metal, by about 0.1 eV for each Cu atom in our test against measurement. So it makes Cu₂O unstable against CuO and Cu, though the real one is stable."], "caution": "Some of these results are doubtful; see the notes after them.", "values": {"magnetic_order": "ferrimagnetic", "kind_of_order_is_decided_in_this_method": true, "net_moment_μB_per_formula_unit": 4.0, "magnetisation_T": 0.28, "site_moments_μB": {"Cu": [0.5, -0.5], "Mn": 3.23}, "list_of_orders": [{"order": "parallel spins on Mn with Cu opposed", "energy_meV_per_magnetic_atom": -64}, {"order": "spins opposed in all of the Mn–Mn pairs at 3.34 Å, all at 4.34 Å and all at 11.64 Å", "energy_meV_per_magnetic_atom": -58}, {"order": "spins opposed in all of the Mn–Mn pairs at 3.34 Å, all at 4.34 Å and none at 11.64 Å", "energy_meV_per_magnetic_atom": -50}, {"order": "spins opposed in none of the Mn–Mn pairs at 3.34 Å, all at 4.34 Å and half at 11.64 Å (0.3 μB on Cu)", "energy_meV_per_magnetic_atom": -7.3}, {"order": "parallel spins (0.1 μB on Cu)", "energy_meV_per_magnetic_atom": 0}]}, "structure": {"cell": {"a": 23.21, "b": 5.384, "c": 5.386}, "sites": [["Sr", "8c", 0.149, 0.0064, 0], ["Y", "4a", 0, 0, 0.0029], ["Cu", "8c", 0.0707, 0.5006, 0.0025], ["Mn", "4b", 0.25, 0.5666, 0.0451], ["O", "4b", 0.25, 0.5924, 0.3992], ["O", "8c", 0.0625, 0.2481, 0.7546], ["O", "8c", 0.0624, 0.7487, 0.7513], ["O", "8c", 0.1722, 0.0058, 0.4973]], "relaxed_in": "r²SCAN+U (U = 1.7 eV on Mn)", "starting_structure": "a calculated one from the Materials Project"}, "ground_state": {"method": "r²SCAN+U", "program": "dft", "energy_above_hull_meV_per_atom": 63}, "notes_on_the_results": {"notes": ["By their coarse meshes of k-points, the list's energies can be several meV off.", "Spins are parallel out to 3.34 Å, and opposed in all of the Cu–Mn pairs at 4.18 Å and in none of the Mn–Mn pairs at 4.34 Å. That leaves out the Cu atoms with smaller moments. The pairs that O bridges at over 140° are Cu–O–Cu at 3.81 Å (168 to 169°), all opposed; and Cu–O–Mn at 4.18 Å (164°), half opposed.", "This is the lowest state found from 20 collinear starts. The list's distances and energies, per magnetic atom, are from rougher runs with fewer k-points, on the structure relaxed from parallel spins. With the two compared states relaxed and with the full k-points, the best other state whose large spins aren't parallel lies 3.8 meV per magnetic atom higher. The list leaves out further states, from −56 up. In the list, the states at −7.3 and 0 are metals. The atoms that count as magnetic here are half of the Cu and all of the Mn.", "The electrons with a U may settle in several states, and this is the lowest that a search found in this cell.", "The crystal has moments on Cu, which has no U, and in our tests on such compounds the gap in r²SCAN+U was typically a third of HSE06's."]}}